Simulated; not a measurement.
{"formula": "TbMo6S8", "space_group": "R-3", "property": "optical response and colour of a metal", "method": {"name": "r²SCAN", "program": "our DFT code", "known_error": "In our tests on 21 metals, its reflectance near 633 nm missed the measured one by 4 percentage points in the median, but by 19 to 28 in copper, TiN and AuAl₂, and in an earlier test by 38 in VN."}, "notes": ["The spectrum is that of independent particles, without local fields or spin–orbit coupling. The free electrons' damping isn't calculated, but taken as 0.1 eV. The transitions between bands are smeared by 0.1 eV, and their lifetimes, which would smooth peaks and dips, are left out.", "A reflectance is a flat surface's at normal incidence, and the colour is that of its mirror reflection in daylight. They and ε are means over polarisations. The film is free-standing and has that mean ε, and the sunlight is AM1.5G. The sphere is far smaller than the wavelength, and a value for a range is a mean over photon energy. The dip is the lowest clear local minimum from 390 to 750 nm, and its place is only rough.", "The 4f electrons of Tb are held in the core, so every transition from or to them is missing.", "The lowest plasmon is taken as the first energy at which ε₁ rises through zero with an ε₂ under 2, or under 5 if that zero is sharp. The strongest peak of energy loss can lie far higher. Over 8 eV ε₁ often grazes zero, so the plasmon can be many eV wide, and another zero could have counted. Its energy hasn't been tested against measurement.", "The remaining notes are on the crystal's structure and ground state.", "Tb is calculated as trivalent, with its 4f electrons held in the core, so their moment and levels are left out. Its PAW file is pslibrary's, regenerated with an added f projector that was set by agreement with VASP."], "values": {"unscreened_plasma_energy_of_free_electrons_eV": 1.47, "least_unscreened_plasma_energy_over_polarisations_eV": 1.0, "polarisation_of_plasmon_and_onset": "along c", "lowest_plasmon_eV": 21.62, "interband_onset_eV": null, "reflectance_percent": {"450 nm": 40, "550 nm": 46, "633 nm": 46, "650 nm": 45}, "permittivity_at_633_nm": {"ε1": 21, "ε2": 13}, "dip_in_reflectance": {"wavelength_nm": 460, "reflectance_percent": 40}, "interband_ε2": {"0.5 eV": 7.5, "0.75 eV": 3.1, "1 eV": 2.2, "1.25 eV": 1.7, "1.5 eV": 4.9, "2 eV": 14, "3 eV": 14, "5 eV": 12}, "colour_CIELAB": {"L*": 73, "a*": -1, "b*": 5, "C*": 5}, "sunlight_absorbed_by_an_opaque_piece_percent": 60, "daylight_through_a_10_nm_film_percent": 25, "width_of_hyperbolic_range_eV": 0.0, "absorption_of_a_small_sphere_in_water_um2_per_um3": {"400 to 700 nm": 7.9, "700 to 1350 nm": 1.2}, "mean_interband_ε2_from_800_to_2500_nm": 3.0}, "structure": {"cell": {"a": 9.129, "c": 11.347}, "sites": [["Tb", "3a", 0, 0, 0], ["Mo", "18f", 0.0176, 0.1755, 0.4026], ["S", "6c", 0, 0, 0.239], ["S", "18f", 0.0018, 0.6224, 0.749]], "relaxed_in": "r²SCAN", "starting_structure": "a calculated one from the Materials Project"}, "ground_state": {"method": "r²SCAN", "program": "our DFT code", "energy_above_hull_meV_per_atom": 0, "magnetic_order_without_4f_moments": "none"}, "notes_on_the_results": {"notes": ["The free electrons' plasma energy is 1.47 eV (1.0 across c and 2.1 along c). The plasmon is given for light polarised along c, where the crystal conducts best. That polarisation's ε₁ first rises through zero at 0.54 eV, but with an ε₂ of 5.2 that is too damped to count as a plasmon. The lowest zero that is sharp, or has little loss, is the plasmon at 21.62 eV.", "Up to 8 eV, the mean ε₂ of the transitions between bands has local peaks of 16 at 2.3 eV and 15 at 3.6 eV. For light polarised along c, the ε₂ of the transitions between bands is already over 1 at 0.3 eV, the lowest energy that is looked at, so no onset is given. A clear window, in which it stays under 1 just above the plasmon, is looked for only where the plasmon lies under 5 eV.", "At 633 nm, depending on the polarisation, it reflects 48% across c and 43% along c, a contrast of 5 points.", "Between 0.5 and 5 eV, a small sphere of it in water absorbs with its most prominent peak at 0.52 eV, where its cross-section for each volume is 5.4 μm² per μm³ and ε is −1.3 + 5.7i for the polarisation that absorbs most. By 5 eV that cross-section has risen further, to 38. The sphere's plasmon needs ε₁ near −3.5 and a small ε₂.", "From 4.87 eV to 5.71 eV, ε₁ is negative for one polarisation and positive for another, and that is the widest of several such stretches. But to count as hyperbolic it has to be larger in size than ε₂ in both, and no such range is 0.05 eV wide. Within that stretch it comes nearest at 5.31 eV, where ε is 1.1 + 12i across c and −1.2 + 12i along c.", "The remaining notes are on the crystal's structure and ground state.", "The ground state's Fermi level lies about 0.2 eV below a gap of about 1.0 eV, with 1 hole between them for every 15 atoms."]}, "run_times": {"this_property": ["Our DFT code, r²SCAN single point with independent-particle optics (15 atoms, 250 k-points, 115 empty bands): 62 min on 16 vCPUs (AMD EPYC)."]}}